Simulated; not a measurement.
{"formula": "Ba6Sb3As", "space_group": "P2_1/c", "property": "Mössbauer parameters", "of": {"nucleus": "121Sb"}, "method": {"name": "r²SCAN+rVV10", "program": "dft", "known_error": "In our tests its isomer shifts missed 16 measured ones by 0.5 mm/s on average, and its quadrupole couplings missed 83 measured ones of various elements, three of them Sb's, by 10% in the median."}, "notes": ["The parameters are for atoms at rest. Velocities are for the γ ray of 37.13 keV. The coupling is eQVzz, for the ground level's tabulated quadrupole moment Q of −543 mb (Stone, IAEA, INDC(NDS)-0833, 2021). A site's number counts its element's sites in the structure's order.", "The isomer shift is against InSb, from the density at the nucleus by a straight line that is fitted to the measured shifts of 16 sites. In our tests that line put InSb itself at +0.47 mm/s, and not at zero. How well it ranks similar crystals hasn't been tested.", "Spin–orbit coupling is left out, which can move the gradients at and beside Sb. In our tests it moved some heavy elements' by next to nothing, and Bi's in Bi₂Se₃ by over half.", "The remaining notes are on the crystal's structure and ground state.", "Without spin–orbit coupling, a narrow gap in r²SCAN+rVV10 of a compound of Sb, Te, Hg or Tl can be too wide as well as too narrow."], "values": {"sites": {"Sb1": {"isomer_shift_mm_per_s": 0.99, "quadrupole_coupling_mm_per_s": -3.92, "Vzz_1e21_V_per_m2": 8.94, "asymmetry": 0.31, "Vzz_axis": "at 65° to its shortest bond (to Ba)"}, "Sb2": {"isomer_shift_mm_per_s": 0.86, "quadrupole_coupling_mm_per_s": 2.92, "Vzz_1e21_V_per_m2": -6.67, "asymmetry": 0.58, "Vzz_axis": "towards a neighbouring Ba"}}, "mean_isomer_shift_mm_per_s": 0.91}, "structure": {"cell": {"a": 8.447, "b": 9.091, "c": 14.573, "beta": 125.28}, "sites": [["Ba", "4e", 0.1226, 0.1811, 0.431], ["Ba", "4e", 0.2501, 0.6938, 0.427], ["Ba", "4e", 0.4059, 0.0765, 0.2571], ["Sb", "2a", 0, 0, 0], ["Sb", "4e", 0.2208, 0.081, 0.749], ["As", "2d", 0.5, 0, 0.5]], "relaxed_in": "r²SCAN+rVV10", "starting_structure": "a calculated one from the Alexandria database"}, "ground_state": {"method": "r²SCAN+rVV10", "program": "dft", "energy_above_hull_meV_per_atom": 67, "magnetic_order": "none"}, "notes_on_the_results": {"notes": ["By Löwdin's projections, Sb1's valence shell holds 1.51 s and 4.04 p electrons, of which the p orbital along the axis of Vzz holds 1.32 electrons, and the two across it 1.36 each on average; Sb2's valence shell holds 1.58 s and 4.04 p electrons, of which the p orbital along the axis of Vzz holds 1.35 electrons, and the two across it 1.35 each on average. These counts move charge from anions to cations, so they compare only between sites with like neighbours, and to about 0.03 electron. In our tests an imbalance of under 0.2 electron followed the gradient poorly. In a few test crystals an s electron was worth about −19 mm/s of shift, and a p electron +1."]}, "run_times": {"this_property": ["r²SCAN+rVV10 single point with electric field gradients (20 atoms, 54 k-points): 27 s on 16 vCPUs (AMD EPYC).", "r²SCAN+rVV10 single point (20 atoms, 54 k-points): 42 s on 16 vCPUs (AMD EPYC).", "Together these used 18 vCPU-minutes."]}}